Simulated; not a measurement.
{"series": "The ions of WCp₂₋ₙHₙ, in the gas", "what_changes": "the number of Cp ligands that H replaces, n", "about": "These values are gathered from the members' own records, and the series may have further members that aren't given here. A pair of members is compared in the methods that have both. The methods disagree on it if two put it in opposite orders, each by more than any stated margin, and it's otherwise too close to tell if one is within that margin. Signs are counted likewise. A percentage is null where the mean size is within the margin. Agreement between methods doesn't show that they're right.", "quantities": [{"quantity": "the vertical ionisation energy, in eV", "methods_and_checks": ["Single points in PySCF, in a triple-zeta basis with diffuse functions (quadruple zeta for CCSD(T)), on ωB97X-D3(BJ) structures, with a shared spin–orbit shift and, unless the value is vertical, zero-point energy. A member may never have been made. The check that follows covers only the members that are marked as within it. On 24 measured vertical ionisation energies of transition metals' compounds (d⁰ and d¹⁰ halides and oxides, metallocenes and two carbonyls), ωB97M-V is off by a mean of 0.22 eV (2.3%), which passes the limit of 5% that was set beforehand, as do its trends."], "members": [{"member": "WCp2", "ωB97M-V": 5.81, "PBE0-D3(BJ)": 5.82, "r²SCAN-D4": 5.88, "B2GP-PLYP-D3(BJ)": 5.94}, {"member": "WCpH", "ωB97M-V": 6.47, "PBE0-D3(BJ)": 6.42, "r²SCAN-D4": 6.43, "B2GP-PLYP-D3(BJ)": 6.53, "CCSD(T)": 6.55}, {"member": "WH2", "ωB97M-V": 8.28, "PBE0-D3(BJ)": 8.41, "r²SCAN-D4": 8.47, "B2GP-PLYP-D3(BJ)": 8.25, "CCSD(T)": 8.28}], "agreement": {"margin": 0.05, "all methods": {"on_each_member's_sign": {"agree": 3, "disagree": 0}, "on_each_pair's_order": {"agree": 3, "disagree": 0}}, "PBE0-D3(BJ) against ωB97M-V": {"on_each_member's_sign": {"agree": 3, "disagree": 0}, "on_each_pair's_order": {"agree": 3, "disagree": 0}, "mean_difference": 0.03, "mean_absolute_difference_as_percent_of_the_mean_size": 0.9, "mean_absolute_difference_in_changes_between_members_as_percent_of_their_mean_size": 7.3}, "r²SCAN-D4 against ωB97M-V": {"on_each_member's_sign": {"agree": 3, "disagree": 0}, "on_each_pair's_order": {"agree": 3, "disagree": 0}, "mean_difference": 0.0733, "mean_absolute_difference_as_percent_of_the_mean_size": 1.5, "mean_absolute_difference_in_changes_between_members_as_percent_of_their_mean_size": 9.3}, "B2GP-PLYP-D3(BJ) against ωB97M-V": {"on_each_member's_sign": {"agree": 3, "disagree": 0}, "on_each_pair's_order": {"agree": 3, "disagree": 0}, "mean_difference": 0.0533, "mean_absolute_difference_as_percent_of_the_mean_size": 1.1, "mean_absolute_difference_in_changes_between_members_as_percent_of_their_mean_size": 6.5}, "CCSD(T) against ωB97M-V": {"on_each_member's_sign": {"agree": 2, "disagree": 0}, "on_each_pair's_order": {"agree": 1, "disagree": 0}, "mean_difference": 0.04, "mean_absolute_difference_as_percent_of_the_mean_size": 0.5, "mean_absolute_difference_in_changes_between_members_as_percent_of_their_mean_size": 4.4}}}, {"quantity": "the adiabatic ionisation energy, in eV", "methods_and_checks": ["Single points in PySCF, in a triple-zeta basis with diffuse functions (quadruple zeta for CCSD(T)), on ωB97X-D3(BJ) structures, with a shared spin–orbit shift and, unless the value is vertical, zero-point energy. A member may never have been made. Each ion has the lowest form that any start reached. Other isomers weren't searched for, and may lie lower. The check that follows covers only the members that are marked as within it. On 23 measured adiabatic ionisation energies of transition metals' compounds (small oxides, carbonyls, Cp compounds and three monofluorides), ωB97M-V is off by a mean of 0.22 eV (2.9%), which passes the limit of 5% that was set beforehand, as do its trends."], "members": [{"member": "WCp2", "ωB97M-V": 5.73, "PBE0-D3(BJ)": 5.76, "r²SCAN-D4": 5.82, "B2GP-PLYP-D3(BJ)": 5.86}, {"member": "WCpH", "ωB97M-V": 6.31, "PBE0-D3(BJ)": 6.26, "r²SCAN-D4": 6.27, "B2GP-PLYP-D3(BJ)": 6.35, "CCSD(T)": 6.36}, {"member": "WH2", "note": "WH2⁺ has 1 new H–H contact at a bonding distance (0.80 Å). So this value isn't comparable with an intact ion's.", "ωB97M-V": 8.31, "PBE0-D3(BJ)": 8.33, "r²SCAN-D4": 8.42, "B2GP-PLYP-D3(BJ)": 8.26, "CCSD(T)": 8.2}], "agreement": {"margin": 0.05, "all methods": {"on_each_member's_sign": {"agree": 3, "disagree": 0}, "on_each_pair's_order": {"agree": 3, "disagree": 0}}, "PBE0-D3(BJ) against ωB97M-V": {"on_each_member's_sign": {"agree": 3, "disagree": 0}, "on_each_pair's_order": {"agree": 3, "disagree": 0}, "mean_difference": 0.0, "mean_absolute_difference_as_percent_of_the_mean_size": 0.5, "mean_absolute_difference_in_changes_between_members_as_percent_of_their_mean_size": 3.1}, "r²SCAN-D4 against ωB97M-V": {"on_each_member's_sign": {"agree": 3, "disagree": 0}, "on_each_pair's_order": {"agree": 3, "disagree": 0}, "mean_difference": 0.0533, "mean_absolute_difference_as_percent_of_the_mean_size": 1.2, "mean_absolute_difference_in_changes_between_members_as_percent_of_their_mean_size": 5.8}, "B2GP-PLYP-D3(BJ) against ωB97M-V": {"on_each_member's_sign": {"agree": 3, "disagree": 0}, "on_each_pair's_order": {"agree": 3, "disagree": 0}, "mean_difference": 0.04, "mean_absolute_difference_as_percent_of_the_mean_size": 1.1, "mean_absolute_difference_in_changes_between_members_as_percent_of_their_mean_size": 7.0}, "CCSD(T) against ωB97M-V": {"on_each_member's_sign": {"agree": 2, "disagree": 0}, "on_each_pair's_order": {"agree": 1, "disagree": 0}, "mean_difference": -0.03, "mean_absolute_difference_as_percent_of_the_mean_size": 1.1, "mean_absolute_difference_in_changes_between_members_as_percent_of_their_mean_size": 8.0}}}, {"quantity": "the adiabatic electron affinity, in eV", "methods_and_checks": ["Single points in PySCF, in a triple-zeta basis with diffuse functions (quadruple zeta for CCSD(T)), on ωB97X-D3(BJ) structures, with a shared spin–orbit shift and, unless the value is vertical, zero-point energy. A member may never have been made. Each ion has the lowest form that any start reached. Other isomers weren't searched for, and may lie lower. The check that follows covers only the members that are marked as within it. On 36 measured adiabatic electron affinities of transition metals' compounds (mostly oxides and carbonyls, with only two halides), ωB97M-V is off by a mean of 0.20 eV (9.8%), which passes the limit of 12% that was set beforehand, as do its trends."], "members": [{"member": "WCp2", "note": "It's within the check.", "ωB97M-V": 0.35, "PBE0-D3(BJ)": 0.32, "r²SCAN-D4": 0.35, "B2GP-PLYP-D3(BJ)": 0.56}, {"member": "WCpH", "ωB97M-V": 0.77, "PBE0-D3(BJ)": 0.68, "r²SCAN-D4": 0.74, "B2GP-PLYP-D3(BJ)": 0.91, "CCSD(T)": 0.97}, {"member": "WH2", "ωB97M-V": 0.74, "PBE0-D3(BJ)": 0.75, "r²SCAN-D4": 0.72, "B2GP-PLYP-D3(BJ)": 0.64, "CCSD(T)": 0.8}], "agreement": {"margin": 0.05, "all methods": {"on_each_member's_sign": {"agree": 3, "disagree": 0}, "on_each_pair's_order": {"agree": 2, "disagree": 1}}, "PBE0-D3(BJ) against ωB97M-V": {"on_each_member's_sign": {"agree": 3, "disagree": 0}, "on_each_pair's_order": {"agree": 2, "disagree": 0, "too_close_to_tell": 1}, "mean_difference": -0.0367, "mean_absolute_difference_as_percent_of_the_mean_size": 7.0, "mean_absolute_difference_in_changes_between_members_as_percent_of_their_mean_size": 23.8}, "r²SCAN-D4 against ωB97M-V": {"on_each_member's_sign": {"agree": 3, "disagree": 0}, "on_each_pair's_order": {"agree": 2, "disagree": 0, "too_close_to_tell": 1}, "mean_difference": -0.0167, "mean_absolute_difference_as_percent_of_the_mean_size": 2.7, "mean_absolute_difference_in_changes_between_members_as_percent_of_their_mean_size": 7.1}, "B2GP-PLYP-D3(BJ) against ωB97M-V": {"on_each_member's_sign": {"agree": 3, "disagree": 0}, "on_each_pair's_order": {"agree": 2, "disagree": 0, "too_close_to_tell": 1}, "mean_difference": 0.0833, "mean_absolute_difference_as_percent_of_the_mean_size": 24.2, "mean_absolute_difference_in_changes_between_members_as_percent_of_their_mean_size": 73.8}, "CCSD(T) against ωB97M-V": {"on_each_member's_sign": {"agree": 2, "disagree": 0}, "on_each_pair's_order": {"agree": 0, "disagree": 0, "too_close_to_tell": 1}, "mean_difference": 0.13, "mean_absolute_difference_as_percent_of_the_mean_size": 17.2, "mean_absolute_difference_in_changes_between_members_as_percent_of_their_mean_size": null}}}, {"quantity": "the peak of the total cross section for ionisation by electrons, in Å²", "methods_and_checks": ["The binary-encounter-Bethe (BEB) model, on PySCF's Hartree–Fock orbitals with its threshold moved to DFT's ionisation energy, or on G₀W₀'s levels from ωB97X-D3(BJ). Both have core potentials beyond Ne. On 1 measured peak cross section of a transition metal's compound, BEB on Hartree–Fock's levels is off by 0.30 Å² (2.0%), but that is too few to judge."], "members": [{"member": "WCp2", "BEB on Hartree–Fock's levels": 28.1, "BEB on G₀W₀'s levels": 33.0}, {"member": "WCpH", "BEB on Hartree–Fock's levels": 17.2, "BEB on G₀W₀'s levels": 20.0}, {"member": "WH2", "BEB on Hartree–Fock's levels": 7.44, "BEB on G₀W₀'s levels": 8.04}], "agreement": {"BEB on G₀W₀'s levels against BEB on Hartree–Fock's levels": {"on_each_member's_sign": {"agree": 3, "disagree": 0}, "on_each_pair's_order": {"agree": 3, "disagree": 0}, "mean_difference": 2.77, "mean_absolute_difference_as_percent_of_the_mean_size": 15.7, "mean_absolute_difference_in_changes_between_members_as_percent_of_their_mean_size": 20.8}}}, {"quantity": "the mean static electronic polarisability, in Å³", "methods_and_checks": ["ωB97M-V without its VV10 term, in PySCF, with all electrons in x2c-TZVPPall and diffuse functions. The polarisability is the electronic part alone, from the dipole in small static fields. The check that follows covers only the members that are marked as within it. On 16 measured polarisabilities (of hydrides, halides, three metallocenes and OsO4), ωB97M-V is off by a mean of 0.31 Å³ (3.6%), which passes the limit of 6% that was set beforehand, as do its trends."], "members": [{"member": "WCp2", "ωB97M-V": 20.8}, {"member": "WCpH", "ωB97M-V": 14.5}, {"member": "WH2", "ωB97M-V": 8.4}]}]}